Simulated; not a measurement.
{"material": "amorphous SiO₂/largely crystalline HfO₂ with an oxide layer of Sm, at 10.9×10¹⁴ cations/cm²", "family": "thinner and thicker dipole layers between amorphous silica and largely crystalline hafnia", "design": {"dopant": "Sm", "codopant": null, "share": 50, "cations": 12}, "added_cations_1e14_per_cm2": {"Sm": 10.88}, "method": "Learned potentials made this structure. NEP89 quenched the two films, and PET-MAD relaxed them, and then, with every mass set to 25 u, melted the middle of the stack at 5000 K, held it at 3200 K for 4.5 ps, cooled it to 1400 K in 9 ps and then to 100 K, and relaxed it. r²SCAN in our DFT code at 500 eV (PAW, Γ point, dipole correction) then relaxed it for up to 12 steps, towards 0.12 eV/Å. Atoms tagged 0 stayed where the potentials put them, and those tagged 2 moved as one body. The undoped stacks' and crystalline oxides' values were calculated beforehand in our DFT code, with the same PAW files. A threshold shift is the vacuum step of a blank, which is the same stack with a layer of HfO₂, less this stack's. The learned potential is poor for open 4f shells, so it melted Y in place of Sm, and only the DFT relaxation tells the two apart. There Sm is trivalent, with its 4f electrons held in the core, so their levels are left out of the gap. The blank's layer has as many cations as this one. What HSE06 adds to the blank is taken from a blank with eight. No cell was tested for whether bonds still join the silica to the hafnia.", "check_against_measurements": "At this dose the method failed its check. With La, Al and Y, mean shifts from the blank were 0.37 V off, where predicting no shift gives 0.29, though the three came out in the measured order. From the stack with no layer, which wasn't the check's zero, they were 0.20 V off. The measured values were interpolated or scaled from other doses, and the other elements and quantities are unchecked at this one. No measured shift was compared for Sm.", "limits": "There is no silicon channel, gate metal or fixed charge, and the layer was put at the interface by hand. The potentials have no explicit long-range electrostatics. PET-MAD's energies favour large dipoles more than r²SCAN's do, so it probably exaggerates differences between layers. The slab's free faces can set its gap. The melt's height is fixed by an assumed volume for each oxide, which the added thickness mostly repeats.", "note": "This is one small glass. Its step scatters from glass to glass by 0.6 to 1.2 V, depending on the layer, so only the mean of many is a prediction. A state's shares are as our DFT code divides it among the atoms, and another division would give other shares.", "caution": "Some of these results are doubtful; see the notes after them.", "zero_of_the_shifts": "The blank only adds HfO₂ to HfO₂, which should shift nothing, yet its vacuum step lies 0.41 ± 0.05 V from that of the stack with no layer, for an unknown cause. So the zero of these shifts is unsure by about that much, and those from the blank were mostly more negative than the measured ones.", "threshold_shift_of_all_cells_V": {"mean": -0.687, "standard_error": 0.083, "cells": 125, "mean_from_the_stack_with_no_layer": -0.275}, "r2SCAN": {"vacuum_step_hafnia_less_silica_eV": -0.546, "slab_gap_eV": 4.067, "highest_filled_state_shares": {"Si": 0.0, "O": 0.91, "Hf": 0.0, "Sm": 0.08}, "lowest_empty_state_shares": {"Si": 0.0, "O": 0.39, "Hf": 0.61, "Sm": 0.0}, "threshold_shift_V": -1.53, "largest_force_left_eV_per_angstrom": 0.298, "dopants": {"Sm": {"effective_coordination_number": 5.58, "oxygen_bond_angstrom": 2.317, "share_of_its_oxygens_on_Si": 0.43, "share_of_its_oxygens_on_Hf": 0.52}}, "Si_O_Si_bridges": 40, "oxygens_on_one_Si": 16, "O_O_bonds": 0}, "structure_from_the_learned_potentials": {"cell_angstrom": [10.5, 10.5, 31.0], "elements": "Si Si Si O O Si O Si O O O O O Si O Si O Si O O O Si O O Si O O O O O Si Si Si O Si Si O Si O O O O Si O Si O O O O O Si Si O O O Si Si O O O Si O O Si O O O O O O O O Hf O O O Hf O O O O O O O O O O O Hf Hf O O O O Hf O Hf Hf Hf Hf Hf O O O O Hf O Hf O Hf Hf O O O O Hf O O Hf O Hf Hf Hf O O Hf Hf O Hf Hf O O O O Hf O O O O O O O O O O Sm Sm O O O O O O O O Sm Sm O O O Sm Sm Sm O Sm O Sm Sm O O O O Sm Sm", "tags": "100000100111101010100010000011111100110000011010001111111110111101101000122212212212222111111221112121211212122211211122211221112212212111221221111111111111111111111111111111", "positions_angstrom": [[5.547, 4.1, 12.37], [4.351, 6.326, 9.068], [2.448, 8.462, 8.219], [2.838, 4.144, 6.379], [7.627, 9.33, 5.521], [5.653, 1.527, 7.968], [5.27, 0.631, 9.275], [7.677, 0.293, 6.215], [6.146, 0.677, 6.649], [3.258, 2.437, 15.172], [8.638, 5.414, 12.56], [3.933, 6.363, 10.623], [5.88, 0.171, 12.825], [7.079, 5.138, 6.321], [0.549, 9.147, 13.467], [1.261, 4.443, 6.628], [1.813, 4.834, 10.652], [0.442, 7.311, 6.569], [4.299, 9.396, 11.182], [1.574, 8.473, 6.835], [0.241, 3.421, 5.827], [9.214, 2.897, 6.144], [8.838, 2.743, 13.117], [8.537, 1.519, 5.484], [8.112, 7.9, 6.151], [5.745, 7.101, 8.909], [7.882, 7.853, 7.772], [10.353, 6.924, 8.02], [9.701, 4.382, 10.291], [0.936, 2.478, 9.993], [10.489, 7.726, 9.491], [9.637, 10.303, 10.709], [9.096, 5.698, 11.02], [10.303, 6.806, 10.833], [7.291, 6.694, 8.761], [4.309, 4.074, 7.057], [3.468, 10.152, 13.778], [8.888, 5.529, 16.363], [3.362, 9.729, 8.567], [4.557, 2.524, 7.369], [8.149, 4.062, 5.759], [8.451, 0.153, 7.633], [8.473, 1.536, 8.502], [9.51, 9.011, 9.753], [3.984, 10.394, 9.93], [7.405, 5.312, 7.913], [1.48, 8.312, 9.508], [3.285, 7.091, 8.133], [7.002, 2.208, 8.571], [9.685, 7.836, 5.717], [4.69, 9.553, 12.801], [9.242, 4.201, 13.613], [7.906, 6.45, 10.217], [2.403, 6.022, 12.912], [0.661, 2.476, 15.427], [9.457, 9.507, 13.586], [1.613, 1.476, 11.051], [8.836, 1.096, 10.042], [0.674, 0.153, 10.974], [4.376, 4.826, 8.492], [3.009, 5.438, 11.563], [3.872, 4.12, 12.081], [1.681, 2.016, 12.563], [0.724, 4.049, 9.78], [0.984, 4.418, 8.248], [3.065, 1.078, 10.506], [5.053, 8.243, 13.694], [9.368, 2.627, 7.742], [7.639, 6.479, 16.048], [7.318, 6.586, 5.586], [1.026, 5.926, 5.991], [5.529, 4.662, 6.131], [1.544, 10.006, 21.496], [3.886, 6.444, 23.693], [6.373, 1.197, 25.452], [3.886, 9.943, 23.695], [6.366, 2.951, 21.409], [6.415, 6.444, 23.495], [1.168, 6.44, 23.516], [5.276, 4.7, 21.932], [6.372, 4.695, 25.45], [3.573, 1.19, 25.513], [0.673, 1.104, 17.96], [8.812, 8.192, 25.516], [1.127, 4.69, 25.472], [6.373, 8.2, 25.445], [9.142, 2.937, 23.701], [5.118, 3.041, 19.84], [6.63, 10.119, 21.304], [1.522, 9.838, 18.102], [8.873, 10.188, 12.14], [10.482, 4.766, 21.848], [3.169, 8.356, 17.68], [6.414, 9.951, 23.491], [2.424, 6.441, 25.096], [8.698, 4.296, 15.18], [3.654, 4.668, 19.651], [1.469, 6.428, 21.391], [10.26, 1.188, 23.996], [9.289, 4.858, 19.87], [7.665, 9.942, 25.08], [5.673, 8.184, 21.646], [1.169, 9.942, 23.515], [5.436, 10.206, 19.696], [2.522, 4.651, 21.389], [2.424, 2.939, 25.095], [0.229, 8.301, 18.06], [10.257, 4.688, 23.998], [8.252, 1.08, 17.917], [7.665, 6.441, 25.082], [2.424, 9.941, 25.096], [9.142, 9.94, 23.699], [10.264, 3.109, 19.887], [8.942, 4.812, 17.843], [6.417, 2.94, 23.493], [1.218, 2.943, 21.354], [5.23, 9.817, 16.117], [7.627, 1.429, 21.037], [7.665, 2.938, 25.082], [3.572, 8.191, 25.512], [5.004, 4.693, 23.976], [3.568, 8.84, 15.657], [6.476, 6.254, 21.261], [1.17, 2.935, 23.514], [3.888, 2.942, 23.697], [9.643, 8.143, 19.898], [3.896, 1.315, 20.026], [2.661, 6.503, 19.652], [5.003, 8.195, 23.974], [5.005, 1.193, 23.976], [2.549, 1.263, 21.622], [1.128, 8.192, 25.473], [8.811, 4.688, 25.514], [2.494, 2.818, 19.653], [10.258, 8.191, 23.998], [5.218, 6.159, 19.742], [0.04, 1.195, 21.868], [9.455, 0.204, 14.681], [1.129, 1.193, 25.473], [8.815, 1.188, 25.514], [2.772, 10.056, 19.736], [9.142, 6.44, 23.704], [3.571, 4.692, 25.511], [5.195, 1.18, 21.833], [5.889, 5.473, 13.086], [0.705, 6.956, 14.06], [4.076, 8.177, 19.856], [2.822, 4.646, 17.785], [8.178, 9.482, 20.227], [10.472, 8.077, 21.775], [2.362, 7.199, 15.433], [8.176, 6.742, 20.236], [2.586, 8.206, 21.596], [7.653, 4.408, 20.951], [6.423, 3.623, 11.103], [1.311, 0.646, 14.372], [8.909, 1.933, 16.016], [0.3, 9.887, 19.934], [8.748, 8.092, 13.791], [0.203, 6.291, 19.716], [2.245, 2.524, 17.224], [2.182, 3.732, 13.861], [6.125, 0.592, 17.637], [3.991, 1.338, 17.969], [7.236, 1.817, 11.974], [0.265, 4.716, 13.605], [1.653, 6.567, 17.513], [6.866, 7.003, 14.11], [2.125, 10.153, 16.12], [5.769, 2.817, 13.346], [6.73, 1.756, 15.896], [10.372, 6.165, 16.055], [5.053, 1.32, 14.698], [9.404, 1.075, 19.702]]}, "structure_after_r2SCAN": {"cell_angstrom": [10.5, 10.5, 31.0], "elements": "Si Si Si O O Si O Si O O O O O Si O Si O Si O O O Si O O Si O O O O O Si Si Si O Si Si O Si O O O O Si O Si O O O O O Si Si O O O Si Si O O O Si O O Si O O O O O O O O Hf O O O Hf O O O O O O O O O O O Hf Hf O O O O Hf O Hf Hf Hf Hf Hf O O O O Hf O Hf O Hf Hf O O O O Hf O O Hf O Hf Hf Hf O O Hf Hf O Hf Hf O O O O Hf O O O O O O O O O O Sm Sm O O O O O O O O Sm Sm O O O Sm Sm Sm O Sm O Sm Sm O O O O Sm Sm", "tags": "100000100111101010100010000011111100110000011010001111111110111101101000122212212212222111111221112121211212122211211122211221112212212111221221111111111111111111111111111111", "positions_angstrom": [[5.592, 4.168, 12.574], [4.351, 6.326, 9.068], [2.448, 8.462, 8.219], [2.838, 4.144, 6.379], [7.627, 9.33, 5.521], [5.653, 1.527, 7.968], [5.282, 0.645, 9.281], [7.677, 0.293, 6.215], [6.146, 0.677, 6.649], [3.267, 2.186, 15.037], [8.624, 5.458, 12.522], [3.94, 6.387, 10.607], [5.899, -0.026, 12.688], [7.079, 5.138, 6.321], [0.525, 9.125, 13.359], [1.261, 4.443, 6.628], [1.906, 4.72, 10.609], [0.442, 7.311, 6.569], [4.254, 9.317, 11.044], [1.574, 8.473, 6.835], [0.241, 3.421, 5.827], [9.214, 2.897, 6.144], [8.751, 2.75, 13.097], [8.537, 1.519, 5.484], [8.112, 7.9, 6.151], [5.745, 7.101, 8.909], [7.882, 7.853, 7.772], [10.353, 6.924, 8.02], [9.723, 4.38, 10.284], [0.905, 2.438, 9.936], [10.501, 7.718, 9.49], [9.661, 10.288, 10.702], [9.106, 5.701, 10.998], [10.335, 6.788, 10.822], [7.291, 6.694, 8.761], [4.309, 4.074, 7.057], [3.516, 9.978, 13.653], [9.062, 5.41, 16.406], [3.362, 9.729, 8.567], [4.557, 2.524, 7.369], [8.149, 4.062, 5.759], [8.451, 0.153, 7.633], [8.473, 1.536, 8.502], [9.524, 9.005, 9.737], [3.975, 10.405, 9.898], [7.405, 5.312, 7.913], [1.487, 8.312, 9.507], [3.285, 7.091, 8.133], [7.002, 2.208, 8.571], [9.685, 7.836, 5.717], [4.69, 9.38, 12.634], [9.167, 4.221, 13.534], [7.944, 6.478, 10.19], [2.294, 6.115, 12.753], [0.786, 2.543, 15.43], [9.459, 9.532, 13.563], [1.617, 1.486, 11.022], [8.87, 1.081, 10.014], [0.696, 0.147, 10.965], [4.376, 4.826, 8.492], [3.021, 5.455, 11.527], [3.949, 4.264, 12.182], [1.71, 2.06, 12.51], [0.74, 4.022, 9.773], [0.984, 4.418, 8.248], [3.078, 1.101, 10.471], [4.899, 7.98, 13.411], [9.368, 2.627, 7.742], [7.901, 6.496, 16.401], [7.318, 6.586, 5.586], [1.026, 5.926, 5.991], [5.529, 4.662, 6.131], [1.996, 9.711, 21.328], [4.335, 6.117, 23.516], [6.822, 0.871, 25.275], [4.335, 9.617, 23.517], [6.799, 2.605, 21.237], [6.864, 6.118, 23.318], [1.617, 6.113, 23.339], [5.692, 4.356, 21.735], [6.821, 4.369, 25.272], [4.022, 0.863, 25.336], [0.988, 0.745, 17.804], [9.262, 7.865, 25.338], [1.576, 4.364, 25.295], [6.822, 7.874, 25.268], [9.591, 2.61, 23.523], [5.585, 2.689, 19.638], [7.064, 9.796, 21.158], [1.884, 9.503, 17.94], [8.869, 10.166, 12.11], [10.906, 4.456, 21.667], [3.449, 8.026, 17.456], [6.864, 9.624, 23.314], [2.874, 6.114, 24.918], [8.657, 4.377, 15.104], [4.153, 4.347, 19.536], [1.894, 6.111, 21.227], [10.709, 0.862, 23.818], [9.73, 4.534, 19.761], [8.115, 9.615, 24.903], [6.13, 7.847, 21.483], [1.618, 9.615, 23.337], [5.858, 9.887, 19.551], [2.962, 4.327, 21.257], [2.873, 2.613, 24.918], [0.529, 8.038, 17.887], [10.706, 4.362, 23.821], [8.496, 0.897, 17.805], [8.114, 6.115, 24.905], [2.873, 9.614, 24.919], [9.591, 9.613, 23.521], [10.805, 2.845, 19.667], [9.212, 4.437, 17.73], [6.866, 2.613, 23.315], [1.707, 2.624, 21.187], [5.642, 8.92, 15.8], [8.082, 1.075, 21.026], [8.114, 2.612, 24.904], [4.022, 7.864, 25.334], [5.453, 4.367, 23.799], [3.704, 8.457, 15.35], [6.924, 5.911, 21.105], [1.619, 2.609, 23.336], [4.337, 2.616, 23.519], [10.041, 7.831, 19.741], [4.368, 0.974, 19.804], [3.098, 6.138, 19.529], [5.452, 7.868, 23.797], [5.454, 0.867, 23.798], [3.028, 0.946, 21.435], [1.578, 7.866, 25.295], [9.26, 4.362, 25.336], [2.989, 2.503, 19.501], [10.707, 7.865, 23.82], [5.707, 5.802, 19.556], [0.515, 0.889, 21.697], [9.53, 0.229, 14.638], [1.578, 0.866, 25.295], [9.264, 0.861, 25.337], [3.177, 9.766, 19.538], [9.592, 6.114, 23.526], [4.021, 4.366, 25.333], [5.618, 0.847, 21.648], [5.966, 5.34, 13.568], [0.62, 6.916, 13.977], [4.522, 7.852, 19.653], [3.367, 4.359, 17.658], [8.548, 9.154, 19.984], [10.888, 7.732, 21.614], [2.534, 6.864, 15.245], [8.626, 6.4, 20.133], [3.011, 7.895, 21.421], [8.093, 4.056, 20.805], [6.476, 3.858, 11.258], [1.419, 0.597, 14.342], [9.018, 2.048, 15.979], [0.727, 9.536, 19.805], [8.71, 8.157, 13.894], [0.624, 5.989, 19.522], [2.53, 2.272, 17.182], [2.219, 3.797, 13.933], [6.562, -0.1, 17.373], [4.412, 0.901, 17.696], [7.167, 1.812, 11.838], [0.214, 4.63, 13.476], [1.967, 6.2, 17.412], [6.808, 7.154, 14.526], [2.377, 9.842, 15.952], [5.664, 2.7, 13.292], [6.886, 1.376, 15.77], [10.549, 5.95, 16.021], [5.095, 1.094, 14.646], [9.812, 0.777, 19.536]]}, "notes_on_the_results": {"known_limit": "Where our DFT code holds a lanthanide's 4f shell in the core, it uses pslibrary's PAW files with an added f projector. That projector was set by agreement with VASP, so a repeat in VASP isn't wholly independent. "}, "run_times": ["melt and quench of 2 cells with the learned potential PET-MAD, 64 runs (174 atoms): 2,109 to 6,602 s each on 4 vCPUs (AMD EPYC, Intel Xeon).", "r²SCAN relaxation in our DFT code, 126 runs (174 atoms): 210 to 1,578 s each on 16 vCPUs (AMD EPYC, Intel Xeon).", "HSE06 single point in our DFT code, 4 runs (174 atoms): 785 to 1,140 s each on 16 vCPUs (AMD EPYC, Intel Xeon)."]}